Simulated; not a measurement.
{"formula": "EuSe", "space_group": "Fm-3m", "property": "the f ion's valence, multiplet and levels, and the gap that they leave", "method": {"name": "the Hubbard-I limit, starting from the crystal as relaxed in r²SCAN+rVV10", "program": "Elk 10.2.4; Quantum ESPRESSO 7.5 for the free ion's tabulated level and orbital", "run_in": "PBEsol", "as_run": ["Hubbard-I limit, from all-electron PBEsol without spin in Elk, with Eu's 4f electrons held in its core. The model omits their mixing with the bands, and their crystal field. The count is changed on every Eu at once, so a dilute one's levels may differ."], "by_quantity": ["band gap: PBEsol with Hubbard-I f levels; probably, if the other bands' is wider than in PBEsol", "effective moment of the f ion: the free ion's multiplets, at 300 K", "valence of the f ion: Hubbard-I limit"], "in_general": "All-electron PBEsol holds the f electrons in the core. Half an electron more or fewer gives the energy to gain or lose one. The free ion's multiplets are added, scaled to the lanthanides' measured spectra and ionisation energies (NIST). Mixing, crystal field and relaxation are left out. The loss energy is within 0.4 eV of EuO's and Ce₂O₃'s measured gaps, the gain energy 1 eV under Eu₂O₃'s (arXiv:1203.6771, cond-mat/0503667). Elk gives the crystal's levels, Quantum ESPRESSO the free ion's level and orbital, and TRIQS its multiplets. Our own scripts integrate the orbital's repulsion, add these up and choose the valence.", "caveats": ["The ground state's runs didn't search the filling of the open d or f shell, so a state of lower energy, perhaps with a gap, may have been missed.", "The f level, and any gap that it sets, moves by about 0.3 eV with the size of the sphere in which the f electrons are held."]}, "notes": ["Hubbard-I limit, from all-electron PBEsol without spin in Elk, with Eu's 4f electrons held in its core. The model omits their mixing with the bands, and their crystal field. The count is changed on every Eu at once, so a dilute one's levels may differ.", "The free ion's ground multiplet is ⁸S7/2, with g = 1.99 and a saturated moment of 7.0 μB, and the next lies 3.2 eV higher. Its effective moment at 300 K is 7.9 μB."], "values": {"f_ion's_valence_in_the_Hubbard-I_limit": 2, "energy_to_lift_an_f_electron_into_the_empty_bands_in_the_Hubbard-I_limit_in_eV": 1.6, "energy_to_bring_an_electron_from_the_filled_bands_into_the_f_shell_in_the_Hubbard-I_limit_in_eV": null, "gap_in_the_Hubbard-I_limit_where_it_is_zero_or_a_4f_level_sets_it_in_eV": "1.6 (probably, if the other bands' is wider than in PBEsol)", "PBEsol_gap_of_the_bands_other_than_f_at_the_valence_in_the_Hubbard-I_limit_in_eV": 1.4, "free_f_ion's_effective_moment_at_300_K_in_μB": 7.9}, "structure": {"cell": {"a": 6.078}, "sites": [["Eu", "4a", 0, 0, 0], ["Se", "4b", 0.5, 0.5, 0.5]], "relaxed_in": "r²SCAN+rVV10", "starting_structure": "a measured one from the Crystallography Open Database"}, "notes_on_the_results": {"notes": ["Eu is divalent here, with seven 4f electrons. For each Eu, it would cost 1.6 eV to lift one into the empty bands. The cost of adding one to a divalent ion is too high to be calculated.", "With divalent Eu, the other bands have a gap of 1.4 eV, which PBEsol usually makes 1 to 2 eV too small. Since the other bands' true gap is wider, the smallest is probably that from 4f to the empty bands, here 1.6 eV."], "on_the_method": {"caveats": ["Since the other bands' true gap is wider, the smallest is probably that from 4f to the empty bands, here 1.6 eV."]}}, "run_times": {"this_calculation": ["Elk, PBEsol all-electron ground state with f electrons in the core, 2 runs (2 atoms): 14 to 15 s each on 4 vCPUs (AMD EPYC)."]}}